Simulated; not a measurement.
{"formula": "MgHg2S3", "space_group": "Imm2", "property": "band gap", "method": {"name": "HSE06, without phonons or spin–orbit coupling, but for the values that name the coupling", "program": "dft", "known_error": "In our tests on 150 semiconductors to which it gave 1 to 4 eV, HSE06 missed the measured gap by 0.3 eV on average, and was up to about 1 eV too narrow in ionic ones."}, "notes": ["The change that spin–orbit coupling makes to the gap is from HSE06 made self-consistent with it."], "values": {"band_gap_eV": 1.54, "gap_type": "direct", "valence_top_at": "Γ", "conduction_bottom_at": "Γ", "least_direct_gap_eV": 1.54, "band_gap_with_spin_orbit_eV": 1.53, "least_direct_gap_with_spin_orbit_eV": 1.53}, "structure": {"cell": {"a": 4.125, "b": 12.309, "c": 5.784}, "sites": [["Mg", "2a", 0, 0, 0], ["Hg", "4d", 0, 0.3349, 0.0052], ["S", "2b", 0, 0.5, 0.2739], ["S", "4d", 0, 0.1611, 0.2453]], "relaxed_in": "r²SCAN+rVV10", "starting_structure": "a calculated one from the Alexandria database"}, "ground_state": {"method": "r²SCAN+rVV10", "program": "dft", "energy_above_hull_meV_per_atom": 54, "band_gap_eV": 0.93, "band_gap_with_spin_orbit_eV": 0.91, "magnetic_order": "none"}, "run_times": {"this_property": ["HSE06 single point, 2 runs (6 atoms): 10 s (32 k-points) and 29 s (135 k-points) on 16 vCPUs (AMD EPYC).", "HSE06+SOC single point (6 atoms, 32 k-points): 43 s on 16 vCPUs (AMD EPYC).", "Together these used 22 vCPU-minutes."]}}